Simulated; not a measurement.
{"formula": "BaRu2O8", "space_group": "C2/m", "property": "plasma frequency and Fermi velocity", "method": {"name": "r²SCAN", "program": "The DFT code and BoltzTraP2 26.3.1", "known_error": "In our tests on 28 metals, its plasma frequencies missed the measured ones by 13% in the median and were mostly too high, most of all in the magnets Fe and FeSn, at 1.7 and 2.6 times the measured."}, "notes": ["BoltzTraP2 interpolated the bands from 2341 irreducible k-points. The sums over the Fermi surface are at 300 K, without spin–orbit coupling. The plasma frequency is Drude's, unscreened. All electrons are taken to have one mean free path λ, which isn't calculated. Correlations that make electrons heavier are left out.", "These are the figures of the magnetic order that is given, and can change much with that order.", "The remaining notes are on the crystal's structure and ground state.", "Without a U, r²SCAN can turn an insulating oxide or halide with moments into a metal.", "r²SCAN can give a metal moments that are too large, or that the real one lacks, and can choose the wrong order."], "caution": "The crystal's structure or ground state is in some doubt; see the notes after the results.", "values": {"plasma_frequency_eV": 0.83, "rms_fermi_velocity_1e5_m_per_s": 0.92, "resistivity_times_mean_free_path_1e-16_ohm_m2": 71.8, "lowest_plasma_frequency_eV": 0.48, "highest_plasma_frequency_eV": 1.07, "resistivity_times_mean_free_path_along_best_axis_1e-16_ohm_m2": 45.3, "resistivity_times_mean_free_path_along_worst_axis_1e-16_ohm_m2": 169, "spin_polarisation_of_current_percent": 100}, "structure": {"cell": {"a": 10.806, "b": 5.318, "c": 6.742, "beta": 111.63}, "sites": [["Ba", "2a", 0, 0, 0], ["Ru", "4i", 0.2115, 0, 0.694], ["O", "4i", 0.1666, 0, 0.4193], ["O", "4i", 0.3828, 0, 0.8186], ["O", "8j", 0.1442, 0.2507, 0.7802]], "relaxed_in": "r²SCAN", "starting_structure": "a calculated one from the Alexandria database"}, "ground_state": {"method": "r²SCAN", "program": "dft", "energy_above_hull_meV_per_atom": 100, "magnetic_order": "ferromagnetic", "kind_of_order_is_decided_in_this_method": false}, "notes_on_the_results": {"notes": ["The plasma frequency is 1.07 eV along b, 0.83 at 8° from c and 0.48 at 8° from the normal to the bc plane, with a root mean square of 0.83.", "The resistivity times λ is 45.3 × 10⁻¹⁶ Ω m² along b, 72.4 at 6° from c and 169 at 6° from the normal to the bc plane, with a harmonic mean of 71.8.", "The mean plasma frequency is 0.83 eV for the majority spin and 0.00 eV for the minority spin, which add in squares. In these sums the two spins have 0.51 and 0.00 states per eV and atom. With one relaxation time, the current's spin polarisation is 100%, in favour of the majority spin.", "The remaining notes are on the crystal's structure and ground state.", "The magnetic order is undecided, since the lowest states are too close to rank with confidence.", "The ground state leaves out spin–orbit coupling, which is strong on Ru, and can change or remove the moments, and with them the order and any gap."]}, "run_times": {"this_property": ["r²SCAN single point with band energies, 9 runs (11 atoms, 540 k-points, spin-polarised): from 17 s (bands at 134 k-points) to 39 s (bands at 780 k-points) on 16 vCPUs (AMD EPYC), summing to 4.7 min.", "BoltzTraP2, band interpolation and Boltzmann transport, 4 runs (11 atoms, 5 bands): from 3 s (134 irreducible k-points) to 24 s (2,341 irreducible k-points) on 4 vCPUs (AMD EPYC), summing to 36 s.", "Together these used 77 vCPU-minutes."]}}